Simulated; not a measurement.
{"material": "amorphous Al₂Ba₂O₅ on 4H-SiC", "family": "amorphous insulators on GaN and silicon carbide", "design": {"channel": "4H-SiC", "host": "Al", "guest": "Ba", "share": 0.5, "nitrogen": 0}, "what": "one periodic stack of amorphous Al₂Ba₂O₅ and 4H-SiC(0001), with two interfaces", "formula": "Al22Ba22C120H24O67Si120", "method": "Quenched from the melt with the learned potential PET-MAD, and partly relaxed in r²SCAN with the channel's inner planes held. The barriers use this stack's line-up, HSE06 edges for the channel, and dielectric-dependent PBE0 edges for the vibrating glass. The channel is two mirrored halves, whose backs are capped with hydrogen and face each other across a gap.", "check_against_measurements": {"summary": "Barriers for holes were compared with 18 photoemission values from three groups, mostly of simple oxides on GaN. A change of insulator within one group's values was 0.63 eV off, against 1.03 eV for predicting no change, but among the metal oxides alone it was hardly better than predicting no change. Barriers for electrons failed the same check (1.6 eV off, no better than no change), and oxynitrides, the interface's own dipole and the other properties are unchecked.", "properties": {"barrier for holes": {"bar": "missed, with an error in a change of 0.63 eV, where 0.5 was allowed and predicting no change gives 1.03", "least_change_taken_as_resolved": "0.65 eV"}}, "failed": {"barrier for electrons": "an error in a change of 1.63 eV, against a bar of 0.50 and 1.60 for predicting no change"}}, "known_limit": "Against 12 measured cases on GaN and SiC, ten of this method's conduction edges were within about 0.8 eV, as often high as low. MgO's was about 3 eV too low, and that of an oxide of Al and Ti 1.5 eV too high. So a change in the barrier for electrons between insulators was no better than predicting none.", "caveats": ["By our own rule, a cell is partly crystallised if its cations' strongest Bragg peak is over half a perfect crystal's. Glassy ones have 0.15 to 0.4 of it, and some lie between.", "The hybrid's gaps of these glasses can miss those of real films by about 2 eV either way. Silica's is 9.9 eV against a measured 8.9 (Afanas'ev and Stesmans, 2000), and MgO's barriers on GaN are 2.3 eV for holes and 0.1 for electrons, against a measured 1.2 and 2.8 (Supardan and colleagues, 2019)."], "against_photoemission": "This very pair wasn't compared. In the check's Al₂O₃ on 4H-SiC, the insulator's conduction edge over the channel's valence edge is 0.82 eV below one group's measured value, and the barrier for holes is 0.71 eV above one group's measured value. In the check's Al₂Hf₂O₇ on 4H-SiC, the insulator's conduction edge over the channel's valence edge is 0.24 eV below one group's measured value, and the barrier for holes is 1.01 eV above one group's measured value. This design may miss by another amount.", "quench_ps": 13.8, "partly_crystallised": false, "strongest_bragg_peak_of_the_cations": 0.238, "barriers_ev": {"electrons": 0.747, "holes": 1.671}, "r2scan_gap_at_one_k_point_ev": 1.812, "largest_force_left_ev_angstrom": 0.067, "structure_from_learned_potential": {"lattice_angstrom": [[9.228, 5.328, 0.0], [-9.228, 5.328, 0.0], [0.0, 0.0, 48.484]], "sites_fractional": [["Si", 0.0009, 0.5013, 0.5654], ["Si", 0.1663, 0.8402, 0.5655], ["Si", 0.9984, 0.0021, 0.5656], ["Si", 0.1636, 0.334, 0.565], ["Si", 0.3318, 0.6676, 0.5657], ["Si", 0.3311, 0.169, 0.5645], ["Si", 0.49, 0.4995, 0.5687], ["Si", 0.6645, 0.8349, 0.5576], ["Si", 0.5001, 0.007, 0.5664], ["Si", 0.6685, 0.3387, 0.5652], ["Si", 0.8366, 0.6698, 0.5657], ["Si", 0.8389, 0.1802, 0.5655], ["C", 0.1663, 0.671, 0.5534], ["C", 0.3338, 0.0031, 0.5519], ["C", 0.1634, 0.1674, 0.5518], ["C", 0.3315, 0.5017, 0.5523], ["C", 0.4981, 0.8367, 0.5523], ["C", 0.4995, 0.3384, 0.5535], ["C", 0.664, 0.6655, 0.5541], ["C", 0.8323, 0.0049, 0.5531], ["C", 0.6677, 0.1712, 0.5526], ["C", 0.8357, 0.504, 0.5519], ["C", 0.9982, 0.8364, 0.552], ["C", 0.0019, 0.3391, 0.551], ["Si", 0.1661, 0.667, 0.5138], ["Si", 0.3335, 0.0007, 0.5134], ["Si", 0.1662, 0.1666, 0.5132], ["Si", 0.3329, 0.4997, 0.5136], ["Si", 0.4989, 0.8339, 0.5127], ["Si", 0.4995, 0.3344, 0.5139], ["Si", 0.6657, 0.6649, 0.5133], ["Si", 0.8341, 0.0017, 0.5128], ["Si", 0.6667, 0.1678, 0.5136], ["Si", 0.8343, 0.5006, 0.5133], ["Si", 0.0002, 0.8338, 0.5133], ["Si", 0.0003, 0.3348, 0.5129], ["C", 0.1667, 0.5, 0.5004], ["C", 0.3333, 0.8333, 0.5004], ["C", 0.1667, 1.0, 0.5004], ["C", 0.3333, 0.3333, 0.5004], ["C", 0.5, 0.6667, 0.5004], ["C", 0.5, 0.1667, 0.5004], ["C", 0.6667, 0.5, 0.5004], ["C", 0.8333, 0.8333, 0.5004], ["C", 0.6667, 1.0, 0.5004], ["C", 0.8333, 0.3333, 0.5004], ["C", 0.0, 0.6667, 0.5004], ["C", 0.0, 0.1667, 0.5004], ["Si", 0.1667, 0.5, 0.4614], ["Si", 0.3333, 0.8333, 0.4614], ["Si", 0.1667, 1.0, 0.4614], ["Si", 0.3333, 0.3333, 0.4614], ["Si", 0.5, 0.6667, 0.4614], ["Si", 0.5, 0.1667, 0.4614], ["Si", 0.6667, 0.5, 0.4614], ["Si", 0.8333, 0.8333, 0.4614], ["Si", 0.6667, 1.0, 0.4614], ["Si", 0.8333, 0.3333, 0.4614], ["Si", 0.0, 0.6667, 0.4614], ["Si", 0.0, 0.1667, 0.4614], ["C", 0.1667, 0.6667, 0.4483], ["C", 0.3333, 0.0, 0.4483], ["C", 0.1667, 0.1667, 0.4483], ["C", 0.3333, 0.5, 0.4483], ["C", 0.5, 0.8333, 0.4483], ["C", 0.5, 0.3333, 0.4483], ["C", 0.6667, 0.6667, 0.4483], ["C", 0.8333, 0.0, 0.4483], ["C", 0.6667, 0.1667, 0.4483], ["C", 0.8333, 0.5, 0.4483], ["C", 0.0, 0.8333, 0.4483], ["C", 0.0, 0.3333, 0.4483], ["Si", 0.1667, 0.6667, 0.4094], ["Si", 0.3333, 0.0, 0.4094], ["Si", 0.1667, 0.1667, 0.4094], ["Si", 0.3333, 0.5, 0.4094], ["Si", 0.5, 0.8333, 0.4094], ["Si", 0.5, 0.3333, 0.4094], ["Si", 0.6667, 0.6667, 0.4094], ["Si", 0.8333, 0.0, 0.4094], ["Si", 0.6667, 0.1667, 0.4094], ["Si", 0.8333, 0.5, 0.4094], ["Si", 0.0, 0.8333, 0.4094], ["Si", 0.0, 0.3333, 0.4094], ["C", 1.0, 0.5, 0.3966], ["C", 0.1667, 0.8333, 0.3966], ["C", 0.0, 0.0, 0.3966], ["C", 0.1667, 0.3333, 0.3966], ["C", 0.3333, 0.6667, 0.3966], ["C", 0.3333, 0.1667, 0.3966], ["C", 0.5, 0.5, 0.3966], ["C", 0.6667, 0.8333, 0.3966], ["C", 0.5, 1.0, 0.3966], ["C", 0.6667, 0.3333, 0.3966], ["C", 0.8333, 0.6667, 0.3966], ["C", 0.8333, 0.1667, 0.3966], ["Si", 1.0, 0.5, 0.3575], ["Si", 0.1667, 0.8333, 0.3575], ["Si", 0.0, 0.0, 0.3575], ["Si", 0.1667, 0.3333, 0.3575], ["Si", 0.3333, 0.6667, 0.3575], ["Si", 0.3333, 0.1667, 0.3575], ["Si", 0.5, 0.5, 0.3575], ["Si", 0.6667, 0.8333, 0.3575], ["Si", 0.5, 1.0, 0.3575], ["Si", 0.6667, 0.3333, 0.3575], ["Si", 0.8333, 0.6667, 0.3575], ["Si", 0.8333, 0.1667, 0.3575], ["C", 0.1667, 0.6667, 0.3445], ["C", 0.3333, 0.0, 0.3445], ["C", 0.1667, 0.1667, 0.3445], ["C", 0.3333, 0.5, 0.3445], ["C", 0.5, 0.8333, 0.3445], ["C", 0.5, 0.3333, 0.3445], ["C", 0.6667, 0.6667, 0.3445], ["C", 0.8333, 0.0, 0.3445], ["C", 0.6667, 0.1667, 0.3445], ["C", 0.8333, 0.5, 0.3445], ["C", 0.0, 0.8333, 0.3445], ["C", 0.0, 0.3333, 0.3445], ["H", 0.1667, 0.6667, 0.3224], ["H", 0.3333, 0.0, 0.3224], ["H", 0.1667, 0.1667, 0.3224], ["H", 0.3333, 0.5, 0.3224], ["H", 0.5, 0.8333, 0.3224], ["H", 0.5, 0.3333, 0.3224], ["H", 0.6667, 0.6667, 0.3224], ["H", 0.8333, 0.0, 0.3224], ["H", 0.6667, 0.1667, 0.3224], ["H", 0.8333, 0.5, 0.3224], ["H", 0.0, 0.8333, 0.3224], ["H", 0.0, 0.3333, 0.3224], ["Si", 0.0048, 0.5048, 0.9976], ["Si", 0.1689, 0.8375, 0.0001], ["Si", 0.0012, 0.0034, 0.9989], ["Si", 0.1677, 0.3361, 0.0007], ["Si", 0.3356, 0.6755, 0.9998], ["Si", 0.3345, 0.1707, 0.9996], ["Si", 0.5007, 0.5029, 0.0024], ["Si", 0.6672, 0.839, 0.0012], ["Si", 0.5048, 0.0067, 0.0002], ["Si", 0.6687, 0.3385, 0.9993], ["Si", 0.8344, 0.6687, 0.0004], ["Si", 0.8366, 0.1706, 0.9994], ["C", 0.1682, 0.6706, 0.0129], ["C", 0.3357, 0.0047, 0.0127], ["C", 0.1675, 0.1684, 0.0129], ["C", 0.3344, 0.5057, 0.0123], ["C", 0.5016, 0.8385, 0.0136], ["C", 0.5014, 0.3363, 0.0134], ["C", 0.6678, 0.6701, 0.0136], ["C", 0.8356, 0.0037, 0.0129], ["C", 0.6707, 0.1725, 0.0121], ["C", 0.8363, 0.503, 0.0121], ["C", 0.0012, 0.8367, 0.012], ["C", 0.0015, 0.3372, 0.0127], ["Si", 0.1667, 0.667, 0.0517], ["Si", 0.3337, 0.0007, 0.0518], ["Si", 0.1665, 0.1665, 0.0518], ["Si", 0.3331, 0.5011, 0.052], ["Si", 0.4999, 0.8342, 0.0522], ["Si", 0.5003, 0.3335, 0.0522], ["Si", 0.667, 0.6672, 0.0524], ["Si", 0.8341, 0.001, 0.0519], ["Si", 0.6676, 0.1678, 0.0516], ["Si", 0.8341, 0.5003, 0.0515], ["Si", 0.0004, 0.8341, 0.0516], ["Si", 0.9999, 0.3341, 0.0516], ["C", 0.1667, 0.5, 0.0648], ["C", 0.3333, 0.8333, 0.0648], ["C", 0.1667, 1.0, 0.0648], ["C", 0.3333, 0.3333, 0.0648], ["C", 0.5, 0.6667, 0.0648], ["C", 0.5, 0.1667, 0.0648], ["C", 0.6667, 0.5, 0.0648], ["C", 0.8333, 0.8333, 0.0648], ["C", 0.6667, 1.0, 0.0648], ["C", 0.8333, 0.3333, 0.0648], ["C", 0.0, 0.6667, 0.0648], ["C", 0.0, 0.1667, 0.0648], ["Si", 0.1667, 0.5, 0.1039], ["Si", 0.3333, 0.8333, 0.1039], ["Si", 0.1667, 1.0, 0.1039], ["Si", 0.3333, 0.3333, 0.1039], ["Si", 0.5, 0.6667, 0.1039], ["Si", 0.5, 0.1667, 0.1039], ["Si", 0.6667, 0.5, 0.1039], ["Si", 0.8333, 0.8333, 0.1039], ["Si", 0.6667, 1.0, 0.1039], ["Si", 0.8333, 0.3333, 0.1039], ["Si", 0.0, 0.6667, 0.1039], ["Si", 0.0, 0.1667, 0.1039], ["C", 0.1667, 0.6667, 0.1169], ["C", 0.3333, 0.0, 0.1169], ["C", 0.1667, 0.1667, 0.1169], ["C", 0.3333, 0.5, 0.1169], ["C", 0.5, 0.8333, 0.1169], ["C", 0.5, 0.3333, 0.1169], ["C", 0.6667, 0.6667, 0.1169], ["C", 0.8333, 0.0, 0.1169], ["C", 0.6667, 0.1667, 0.1169], ["C", 0.8333, 0.5, 0.1169], ["C", 0.0, 0.8333, 0.1169], ["C", 0.0, 0.3333, 0.1169], ["Si", 0.1667, 0.6667, 0.1558], ["Si", 0.3333, 0.0, 0.1558], ["Si", 0.1667, 0.1667, 0.1558], ["Si", 0.3333, 0.5, 0.1558], ["Si", 0.5, 0.8333, 0.1558], ["Si", 0.5, 0.3333, 0.1558], ["Si", 0.6667, 0.6667, 0.1558], ["Si", 0.8333, 0.0, 0.1558], ["Si", 0.6667, 0.1667, 0.1558], ["Si", 0.8333, 0.5, 0.1558], ["Si", 0.0, 0.8333, 0.1558], ["Si", 0.0, 0.3333, 0.1558], ["C", 1.0, 0.5, 0.1687], ["C", 0.1667, 0.8333, 0.1687], ["C", 0.0, 0.0, 0.1687], ["C", 0.1667, 0.3333, 0.1687], ["C", 0.3333, 0.6667, 0.1687], ["C", 0.3333, 0.1667, 0.1687], ["C", 0.5, 0.5, 0.1687], ["C", 0.6667, 0.8333, 0.1687], ["C", 0.5, 1.0, 0.1687], ["C", 0.6667, 0.3333, 0.1687], ["C", 0.8333, 0.6667, 0.1687], ["C", 0.8333, 0.1667, 0.1687], ["Si", 1.0, 0.5, 0.2077], ["Si", 0.1667, 0.8333, 0.2077], ["Si", 0.0, 0.0, 0.2077], ["Si", 0.1667, 0.3333, 0.2077], ["Si", 0.3333, 0.6667, 0.2077], ["Si", 0.3333, 0.1667, 0.2077], ["Si", 0.5, 0.5, 0.2077], ["Si", 0.6667, 0.8333, 0.2077], ["Si", 0.5, 1.0, 0.2077], ["Si", 0.6667, 0.3333, 0.2077], ["Si", 0.8333, 0.6667, 0.2077], ["Si", 0.8333, 0.1667, 0.2077], ["C", 0.1667, 0.6667, 0.2207], ["C", 0.3333, 0.0, 0.2207], ["C", 0.1667, 0.1667, 0.2207], ["C", 0.3333, 0.5, 0.2207], ["C", 0.5, 0.8333, 0.2207], ["C", 0.5, 0.3333, 0.2207], ["C", 0.6667, 0.6667, 0.2207], ["C", 0.8333, 0.0, 0.2207], ["C", 0.6667, 0.1667, 0.2207], ["C", 0.8333, 0.5, 0.2207], ["C", 0.0, 0.8333, 0.2207], ["C", 0.0, 0.3333, 0.2207], ["H", 0.1667, 0.6667, 0.2428], ["H", 0.3333, 0.0, 0.2428], ["H", 0.1667, 0.1667, 0.2428], ["H", 0.3333, 0.5, 0.2428], ["H", 0.5, 0.8333, 0.2428], ["H", 0.5, 0.3333, 0.2428], ["H", 0.6667, 0.6667, 0.2428], ["H", 0.8333, 0.0, 0.2428], ["H", 0.6667, 0.1667, 0.2428], ["H", 0.8333, 0.5, 0.2428], ["H", 0.0, 0.8333, 0.2428], ["H", 0.0, 0.3333, 0.2428], ["O", 0.5943, 0.46, 0.8166], ["Ba", 0.5939, 0.2783, 0.7844], ["O", 0.2262, 0.0003, 0.7279], ["O", 0.6607, 0.6844, 0.92], ["Ba", 0.8854, 0.1725, 0.7479], ["O", 0.093, 0.4402, 0.7312], ["O", 0.3486, 0.1902, 0.9659], ["O", 0.3409, 0.6739, 0.5988], ["O", 0.198, 0.0333, 0.6477], ["O", 0.5057, 0.3717, 0.9167], ["O", 0.261, 0.487, 0.7788], ["Al", 0.8545, 0.7304, 0.7216], ["O", 0.9851, 0.6721, 0.7227], ["O", 0.6914, 0.1591, 0.8888], ["Ba", 0.9561, 0.6632, 0.8515], ["Al", 0.8797, 0.8852, 0.782], ["O", 0.9895, 0.489, 0.6003], ["O", 0.654, 0.8364, 0.8397], ["O", 0.8404, 0.6594, 0.5992], ["Al", 0.6092, 0.9131, 0.809], ["O", 0.4491, 0.3438, 0.6869], ["O", 0.8177, 0.6706, 0.9665], ["O", 0.4144, 0.545, 0.7265], ["Al", 0.6636, 0.6749, 0.9551], ["O", 0.2432, 0.8031, 0.6901], ["O", 0.3158, 0.1609, 0.5978], ["Al", 0.3642, 0.5628, 0.6238], ["Al", 0.6329, 0.5373, 0.8994], ["Ba", 0.2452, 0.5086, 0.9259], ["O", 0.1625, 0.3278, 0.967], ["Ba", 0.5023, 0.1624, 0.7094], ["O", 0.8531, 0.3143, 0.7864], ["Al", 0.5256, 0.4734, 0.7133], ["Ba", 0.0081, 0.5579, 0.7678], ["O", 0.903, 0.8304, 0.815], ["Al", 0.3418, 0.8574, 0.9529], ["Ba", 0.3021, 0.9257, 0.8146], ["O", 0.6859, 0.6422, 0.7042], ["Ba", 0.8223, 0.2437, 0.8398], ["Al", 0.274, 0.7762, 0.8876], ["O", 0.3403, 0.6974, 0.9658], ["Ba", 0.1098, 0.1149, 0.8816], ["O", 0.6536, 0.3412, 0.9654], ["Al", 0.0095, 0.1767, 0.9521], ["Ba", 0.5068, 0.7793, 0.694], ["O", 0.0026, 0.0169, 0.9648], ["Ba", 0.5667, 0.6079, 0.7756], ["O", 0.5022, 0.0053, 0.5993], ["O", 0.8219, 0.514, 0.6488], ["O", 0.9171, 0.2544, 0.6514], ["Al", 0.1602, 0.016, 0.6134], ["O", 0.1541, 0.335, 0.598], ["O", 0.9982, 0.9982, 0.5994], ["O", 0.4979, 0.6947, 0.6461], ["Ba", 0.8449, 0.364, 0.9241], ["Al", 0.8399, 0.506, 0.6141], ["Al", 0.4685, 0.4353, 0.8411], ["O", 0.5739, 0.4005, 0.7412], ["O", 0.3101, 0.1259, 0.7823], ["Al", 0.7661, 0.1435, 0.6747], ["O", 0.1498, 0.6315, 0.8161], ["O", 0.8483, 0.1675, 0.9654], ["O", 0.0112, 0.5092, 0.9645], ["Ba", 0.4601, 0.1403, 0.8859], ["O", 0.414, 0.7402, 0.8785], ["O", 0.4384, 0.7773, 0.7984], ["Al", 0.2932, 0.607, 0.8067], ["O", 0.5863, 0.0823, 0.6616], ["Ba", 0.504, 0.2704, 0.639], ["O", 0.7796, 0.23, 0.7059], ["Al", 0.2442, 0.4357, 0.7426], ["O", 0.5473, 0.5587, 0.8697], ["O", 0.3392, 0.2607, 0.85], ["O", 0.0225, 0.2212, 0.9177], ["Ba", 0.1674, 0.2364, 0.807], ["Al", 0.1997, 0.1002, 0.7535], ["Ba", 0.3122, 0.8413, 0.6392], ["O", 0.0291, 0.0376, 0.7697], ["O", 0.6609, 0.8259, 0.9674], ["Al", 0.5012, 0.6871, 0.8559], ["O", 0.3586, 0.8815, 0.9178], ["Al", 0.85, 0.9046, 0.8426], ["O", 0.1622, 0.8603, 0.5989], ["Ba", 0.9911, 0.7635, 0.9242], ["O", 0.9066, 0.8613, 0.8733], ["O", 0.182, 0.8444, 0.9661], ["Ba", 0.1168, 0.1519, 0.683], ["Ba", 0.0098, 0.4951, 0.685], ["O", 0.9468, 0.0967, 0.841], ["O", 0.236, 0.889, 0.867], ["O", 0.1132, 0.6213, 0.898], ["Ba", 0.7935, 0.7354, 0.655], ["O", 0.1915, 0.4796, 0.6412], ["O", 0.5859, 0.058, 0.8182], ["Ba", 0.6562, 0.9457, 0.9165], ["O", 0.6862, 0.3573, 0.5985], ["O", 0.7726, 0.98, 0.676], ["Al", 0.4987, 0.3397, 0.952], ["O", 0.5015, 0.9994, 0.9664], ["Ba", 0.6966, 0.9708, 0.6237], ["Al", 0.1255, 0.8416, 0.7081], ["O", 0.5114, 0.5054, 0.967], ["O", 0.3838, 0.5478, 0.8313], ["O", 0.7905, 0.5338, 0.8933], ["O", 0.8263, 0.7531, 0.7564], ["O", 0.7379, 0.9265, 0.7851], ["O", 0.4702, 0.502, 0.6021], ["Al", 0.0283, 0.3471, 0.6214], ["O", 0.9762, 0.8704, 0.6977], ["O", 0.8648, 0.2003, 0.5982], ["O", 0.2045, 0.255, 0.7391]]}, "structure_after_r2scan": {"lattice_angstrom": [[9.228, 5.328, 0.0], [-9.228, 5.328, 0.0], [0.0, 0.0, 48.484]], "sites_fractional": [["Si", 0.0001, 0.497, 0.5652], ["Si", 0.1656, 0.835, 0.5652], ["Si", 0.9991, 0.9983, 0.5657], ["Si", 0.1637, 0.331, 0.5649], ["Si", 0.3305, 0.6628, 0.5654], ["Si", 0.3302, 0.1649, 0.565], ["Si", 0.4889, 0.4948, 0.5681], ["Si", 0.6643, 0.8312, 0.5571], ["Si", 0.4986, 0.0033, 0.5668], ["Si", 0.6676, 0.3351, 0.5651], ["Si", 0.8362, 0.6657, 0.566], ["Si", 0.8375, 0.175, 0.5658], ["C", 0.1657, 0.667, 0.5531], ["C", 0.3331, 0.9998, 0.552], ["C", 0.1637, 0.1648, 0.5519], ["C", 0.3307, 0.4983, 0.5519], ["C", 0.4976, 0.8333, 0.5525], ["C", 0.4985, 0.334, 0.5535], ["C", 0.664, 0.6623, 0.5541], ["C", 0.8325, 0.0013, 0.5531], ["C", 0.6668, 0.1674, 0.5528], ["C", 0.8347, 0.5006, 0.5518], ["C", 0.9976, 0.8325, 0.552], ["C", 0.0007, 0.3345, 0.5512], ["Si", 0.1659, 0.6661, 0.5138], ["Si", 0.3335, 0.0004, 0.5135], ["Si", 0.1664, 0.1661, 0.5134], ["Si", 0.3324, 0.4988, 0.5135], ["Si", 0.4988, 0.8335, 0.5128], ["Si", 0.499, 0.3332, 0.5141], ["Si", 0.6658, 0.6646, 0.5131], ["Si", 0.8341, 0.0013, 0.5128], ["Si", 0.6666, 0.1672, 0.5139], ["Si", 0.8344, 0.5002, 0.5134], ["Si", 0.0001, 0.8331, 0.5135], ["Si", 1.0, 0.3341, 0.5131], ["C", 0.1667, 0.5, 0.5004], ["C", 0.3333, 0.8333, 0.5004], ["C", 0.1667, 1.0, 0.5004], ["C", 0.3333, 0.3333, 0.5004], ["C", 0.5, 0.6667, 0.5004], ["C", 0.5, 0.1667, 0.5004], ["C", 0.6667, 0.5, 0.5004], ["C", 0.8333, 0.8333, 0.5004], ["C", 0.6667, 1.0, 0.5004], ["C", 0.8333, 0.3333, 0.5004], ["C", 0.0, 0.6667, 0.5004], ["C", 0.0, 0.1667, 0.5004], ["Si", 0.1667, 0.5, 0.4614], ["Si", 0.3333, 0.8333, 0.4614], ["Si", 0.1667, 1.0, 0.4614], ["Si", 0.3333, 0.3333, 0.4614], ["Si", 0.5, 0.6667, 0.4614], ["Si", 0.5, 0.1667, 0.4614], ["Si", 0.6667, 0.5, 0.4614], ["Si", 0.8333, 0.8333, 0.4614], ["Si", 0.6667, 1.0, 0.4614], ["Si", 0.8333, 0.3333, 0.4614], ["Si", 0.0, 0.6667, 0.4614], ["Si", 0.0, 0.1667, 0.4614], ["C", 0.1667, 0.6667, 0.4483], ["C", 0.3333, 0.0, 0.4483], ["C", 0.1667, 0.1667, 0.4483], ["C", 0.3333, 0.5, 0.4483], ["C", 0.5, 0.8333, 0.4483], ["C", 0.5, 0.3333, 0.4483], ["C", 0.6667, 0.6667, 0.4483], ["C", 0.8333, 0.0, 0.4483], ["C", 0.6667, 0.1667, 0.4483], ["C", 0.8333, 0.5, 0.4483], ["C", 0.0, 0.8333, 0.4483], ["C", 0.0, 0.3333, 0.4483], ["Si", 0.1667, 0.6667, 0.4094], ["Si", 0.3333, 0.0, 0.4094], ["Si", 0.1667, 0.1667, 0.4094], ["Si", 0.3333, 0.5, 0.4094], ["Si", 0.5, 0.8333, 0.4094], ["Si", 0.5, 0.3333, 0.4094], ["Si", 0.6667, 0.6667, 0.4094], ["Si", 0.8333, 0.0, 0.4094], ["Si", 0.6667, 0.1667, 0.4094], ["Si", 0.8333, 0.5, 0.4094], ["Si", 0.0, 0.8333, 0.4094], ["Si", 0.0, 0.3333, 0.4094], ["C", 1.0, 0.5, 0.3966], ["C", 0.1667, 0.8333, 0.3966], ["C", 0.0, 0.0, 0.3966], ["C", 0.1667, 0.3333, 0.3966], ["C", 0.3333, 0.6667, 0.3966], ["C", 0.3333, 0.1667, 0.3966], ["C", 0.5, 0.5, 0.3966], ["C", 0.6667, 0.8333, 0.3966], ["C", 0.5, 1.0, 0.3966], ["C", 0.6667, 0.3333, 0.3966], ["C", 0.8333, 0.6667, 0.3966], ["C", 0.8333, 0.1667, 0.3966], ["Si", 1.0, 0.5, 0.3575], ["Si", 0.1667, 0.8333, 0.3575], ["Si", 0.0, 0.0, 0.3575], ["Si", 0.1667, 0.3333, 0.3575], ["Si", 0.3333, 0.6667, 0.3575], ["Si", 0.3333, 0.1667, 0.3575], ["Si", 0.5, 0.5, 0.3575], ["Si", 0.6667, 0.8333, 0.3575], ["Si", 0.5, 1.0, 0.3575], ["Si", 0.6667, 0.3333, 0.3575], ["Si", 0.8333, 0.6667, 0.3575], ["Si", 0.8333, 0.1667, 0.3575], ["C", 0.1667, 0.6667, 0.3445], ["C", 0.3333, 0.0, 0.3445], ["C", 0.1667, 0.1667, 0.3445], ["C", 0.3333, 0.5, 0.3445], ["C", 0.5, 0.8333, 0.3445], ["C", 0.5, 0.3333, 0.3445], ["C", 0.6667, 0.6667, 0.3445], ["C", 0.8333, 0.0, 0.3445], ["C", 0.6667, 0.1667, 0.3445], ["C", 0.8333, 0.5, 0.3445], ["C", 0.0, 0.8333, 0.3445], ["C", 0.0, 0.3333, 0.3445], ["H", 0.1667, 0.6667, 0.3224], ["H", 0.3333, 0.0, 0.3224], ["H", 0.1667, 0.1667, 0.3224], ["H", 0.3333, 0.5, 0.3224], ["H", 0.5, 0.8333, 0.3224], ["H", 0.5, 0.3333, 0.3224], ["H", 0.6667, 0.6667, 0.3224], ["H", 0.8333, 0.0, 0.3224], ["H", 0.6667, 0.1667, 0.3224], ["H", 0.8333, 0.5, 0.3224], ["H", 0.0, 0.8333, 0.3224], ["H", 0.0, 0.3333, 0.3224], ["Si", 0.0014, 0.5021, 0.9977], ["Si", 0.17, 0.834, 0.0], ["Si", 0.0003, 0.9986, 0.9993], ["Si", 0.1657, 0.332, 0.0007], ["Si", 0.334, 0.6688, 0.9999], ["Si", 0.3325, 0.166, 0.0], ["Si", 0.4991, 0.4975, 0.0025], ["Si", 0.6658, 0.8342, 0.0009], ["Si", 0.5032, 0.002, 1.0], ["Si", 0.6682, 0.3342, 0.9997], ["Si", 0.8332, 0.6649, 0.0008], ["Si", 0.8361, 0.1664, 0.9995], ["C", 0.1673, 0.6666, 0.0128], ["C", 0.3353, 0.0014, 0.0129], ["C", 0.1663, 0.1652, 0.0131], ["C", 0.3332, 0.5007, 0.0124], ["C", 0.5005, 0.8342, 0.0134], ["C", 0.5004, 0.3321, 0.0136], ["C", 0.6662, 0.6663, 0.0136], ["C", 0.8339, 0.9991, 0.0129], ["C", 0.6697, 0.1682, 0.012], ["C", 0.8342, 0.4996, 0.0126], ["C", 0.0014, 0.8328, 0.012], ["C", 0.0003, 0.3347, 0.0126], ["Si", 0.1665, 0.6663, 0.0516], ["Si", 0.3336, 0.0002, 0.0518], ["Si", 0.1662, 0.1659, 0.0519], ["Si", 0.3328, 0.5002, 0.052], ["Si", 0.4998, 0.8335, 0.052], ["Si", 0.5001, 0.3328, 0.0522], ["Si", 0.6666, 0.6665, 0.0524], ["Si", 0.8336, 0.0001, 0.0518], ["Si", 0.6675, 0.167, 0.0515], ["Si", 0.8337, 0.4996, 0.0516], ["Si", 0.0005, 0.8334, 0.0516], ["Si", 0.9997, 0.3337, 0.0515], ["C", 0.1667, 0.5, 0.0648], ["C", 0.3333, 0.8333, 0.0648], ["C", 0.1667, 1.0, 0.0648], ["C", 0.3333, 0.3333, 0.0648], ["C", 0.5, 0.6667, 0.0648], ["C", 0.5, 0.1667, 0.0648], ["C", 0.6667, 0.5, 0.0648], ["C", 0.8333, 0.8333, 0.0648], ["C", 0.6667, 1.0, 0.0648], ["C", 0.8333, 0.3333, 0.0648], ["C", 0.0, 0.6667, 0.0648], ["C", 0.0, 0.1667, 0.0648], ["Si", 0.1667, 0.5, 0.1039], ["Si", 0.3333, 0.8333, 0.1039], ["Si", 0.1667, 1.0, 0.1039], ["Si", 0.3333, 0.3333, 0.1039], ["Si", 0.5, 0.6667, 0.1039], ["Si", 0.5, 0.1667, 0.1039], ["Si", 0.6667, 0.5, 0.1039], ["Si", 0.8333, 0.8333, 0.1039], ["Si", 0.6667, 1.0, 0.1039], ["Si", 0.8333, 0.3333, 0.1039], ["Si", 0.0, 0.6667, 0.1039], ["Si", 0.0, 0.1667, 0.1039], ["C", 0.1667, 0.6667, 0.1169], ["C", 0.3333, 0.0, 0.1169], ["C", 0.1667, 0.1667, 0.1169], ["C", 0.3333, 0.5, 0.1169], ["C", 0.5, 0.8333, 0.1169], ["C", 0.5, 0.3333, 0.1169], ["C", 0.6667, 0.6667, 0.1169], ["C", 0.8333, 0.0, 0.1169], ["C", 0.6667, 0.1667, 0.1169], ["C", 0.8333, 0.5, 0.1169], ["C", 0.0, 0.8333, 0.1169], ["C", 0.0, 0.3333, 0.1169], ["Si", 0.1667, 0.6667, 0.1558], ["Si", 0.3333, 0.0, 0.1558], ["Si", 0.1667, 0.1667, 0.1558], ["Si", 0.3333, 0.5, 0.1558], ["Si", 0.5, 0.8333, 0.1558], ["Si", 0.5, 0.3333, 0.1558], ["Si", 0.6667, 0.6667, 0.1558], ["Si", 0.8333, 0.0, 0.1558], ["Si", 0.6667, 0.1667, 0.1558], ["Si", 0.8333, 0.5, 0.1558], ["Si", 0.0, 0.8333, 0.1558], ["Si", 0.0, 0.3333, 0.1558], ["C", 1.0, 0.5, 0.1687], ["C", 0.1667, 0.8333, 0.1687], ["C", 0.0, 0.0, 0.1687], ["C", 0.1667, 0.3333, 0.1687], ["C", 0.3333, 0.6667, 0.1687], ["C", 0.3333, 0.1667, 0.1687], ["C", 0.5, 0.5, 0.1687], ["C", 0.6667, 0.8333, 0.1687], ["C", 0.5, 1.0, 0.1687], ["C", 0.6667, 0.3333, 0.1687], ["C", 0.8333, 0.6667, 0.1687], ["C", 0.8333, 0.1667, 0.1687], ["Si", 1.0, 0.5, 0.2077], ["Si", 0.1667, 0.8333, 0.2077], ["Si", 0.0, 0.0, 0.2077], ["Si", 0.1667, 0.3333, 0.2077], ["Si", 0.3333, 0.6667, 0.2077], ["Si", 0.3333, 0.1667, 0.2077], ["Si", 0.5, 0.5, 0.2077], ["Si", 0.6667, 0.8333, 0.2077], ["Si", 0.5, 1.0, 0.2077], ["Si", 0.6667, 0.3333, 0.2077], ["Si", 0.8333, 0.6667, 0.2077], ["Si", 0.8333, 0.1667, 0.2077], ["C", 0.1667, 0.6667, 0.2207], ["C", 0.3333, 0.0, 0.2207], ["C", 0.1667, 0.1667, 0.2207], ["C", 0.3333, 0.5, 0.2207], ["C", 0.5, 0.8333, 0.2207], ["C", 0.5, 0.3333, 0.2207], ["C", 0.6667, 0.6667, 0.2207], ["C", 0.8333, 0.0, 0.2207], ["C", 0.6667, 0.1667, 0.2207], ["C", 0.8333, 0.5, 0.2207], ["C", 0.0, 0.8333, 0.2207], ["C", 0.0, 0.3333, 0.2207], ["H", 0.1667, 0.6667, 0.2428], ["H", 0.3333, 0.0, 0.2428], ["H", 0.1667, 0.1667, 0.2428], ["H", 0.3333, 0.5, 0.2428], ["H", 0.5, 0.8333, 0.2428], ["H", 0.5, 0.3333, 0.2428], ["H", 0.6667, 0.6667, 0.2428], ["H", 0.8333, 0.0, 0.2428], ["H", 0.6667, 0.1667, 0.2428], ["H", 0.8333, 0.5, 0.2428], ["H", 0.0, 0.8333, 0.2428], ["H", 0.0, 0.3333, 0.2428], ["O", 0.5839, 0.4077, 0.8176], ["Ba", 0.5947, 0.2316, 0.7846], ["O", 0.2357, 0.954, 0.7316], ["O", 0.6468, 0.6595, 0.9201], ["Ba", 0.8903, 0.1252, 0.748], ["O", 0.0956, 0.3909, 0.7304], ["O", 0.3445, 0.1824, 0.9664], ["O", 0.3366, 0.6627, 0.5985], ["O", 0.1915, 0.006, 0.6479], ["O", 0.497, 0.3507, 0.9173], ["O", 0.2594, 0.441, 0.7792], ["Al", 0.8567, 0.6872, 0.7232], ["O", 0.9888, 0.6305, 0.7237], ["O", 0.69, 0.134, 0.888], ["Ba", 0.9555, 0.6253, 0.8536], ["Al", 0.8793, 0.8374, 0.7834], ["O", 0.9875, 0.481, 0.5997], ["O", 0.6521, 0.798, 0.8401], ["O", 0.8387, 0.6522, 0.5995], ["Al", 0.6078, 0.8682, 0.8085], ["O", 0.4453, 0.2985, 0.6875], ["O", 0.8157, 0.6649, 0.967], ["O", 0.416, 0.4977, 0.7272], ["Al", 0.6609, 0.6642, 0.9552], ["O", 0.2464, 0.7694, 0.691], ["O", 0.314, 0.1523, 0.5984], ["Al", 0.3497, 0.5396, 0.6224], ["Al", 0.6311, 0.5134, 0.9005], ["Ba", 0.2694, 0.4893, 0.925], ["O", 0.1587, 0.3215, 0.967], ["Ba", 0.5027, 0.1143, 0.7099], ["O", 0.8556, 0.2662, 0.7864], ["Al", 0.5301, 0.4301, 0.7136], ["Ba", 0.0123, 0.51, 0.7679], ["O", 0.8992, 0.7855, 0.817], ["Al", 0.344, 0.8437, 0.9529], ["Ba", 0.2994, 0.8798, 0.815], ["O", 0.6903, 0.6002, 0.705], ["Ba", 0.8189, 0.1982, 0.8395], ["Al", 0.2753, 0.7461, 0.8879], ["O", 0.3382, 0.6833, 0.9657], ["Ba", 0.1038, 0.0753, 0.8843], ["O", 0.6535, 0.3337, 0.9657], ["Al", 0.0097, 0.166, 0.9523], ["Ba", 0.4941, 0.7312, 0.6939], ["O", 0.0022, 0.0088, 0.9654], ["Ba", 0.5654, 0.559, 0.7761], ["O", 0.499, 0.9988, 0.5998], ["O", 0.832, 0.4983, 0.6487], ["O", 0.9161, 0.2202, 0.6518], ["Al", 0.1596, 0.0035, 0.6134], ["O", 0.1571, 0.332, 0.5981], ["O", 0.0005, 0.9928, 0.5994], ["O", 0.4801, 0.6701, 0.6455], ["Ba", 0.8497, 0.3385, 0.9245], ["Al", 0.8408, 0.4986, 0.6138], ["Al", 0.4638, 0.3957, 0.8424], ["O", 0.5767, 0.3544, 0.7412], ["O", 0.312, 0.0873, 0.7849], ["Al", 0.766, 0.1025, 0.6744], ["O", 0.1484, 0.5862, 0.8164], ["O", 0.8504, 0.1613, 0.9656], ["O", 0.9998, 0.5092, 0.9646], ["Ba", 0.4572, 0.1141, 0.8866], ["O", 0.4137, 0.7062, 0.8791], ["O", 0.4377, 0.7316, 0.7977], ["Al", 0.2921, 0.563, 0.8067], ["O", 0.5874, 0.0511, 0.6614], ["Ba", 0.5125, 0.2347, 0.6387], ["O", 0.7786, 0.1793, 0.7067], ["Al", 0.2456, 0.3886, 0.7431], ["O", 0.5488, 0.5254, 0.8697], ["O", 0.3307, 0.2255, 0.8528], ["O", 0.0226, 0.2025, 0.9175], ["Ba", 0.1656, 0.1924, 0.8086], ["Al", 0.2024, 0.0547, 0.7558], ["Ba", 0.2971, 0.8102, 0.6395], ["O", 0.0308, 0.9881, 0.7714], ["O", 0.6591, 0.8166, 0.9671], ["Al", 0.4993, 0.6508, 0.8563], ["O", 0.3606, 0.8582, 0.9175], ["Al", 0.8473, 0.8625, 0.8441], ["O", 0.1608, 0.8497, 0.5986], ["Ba", 0.9932, 0.7233, 0.927], ["O", 0.9005, 0.821, 0.8753], ["O", 0.1879, 0.8394, 0.9662], ["Ba", 0.1379, 0.1354, 0.685], ["Ba", 0.004, 0.4556, 0.6854], ["O", 0.9451, 0.0539, 0.8424], ["O", 0.2352, 0.8545, 0.8668], ["O", 0.1178, 0.5903, 0.8991], ["Ba", 0.8137, 0.7286, 0.6573], ["O", 0.1794, 0.4617, 0.6414], ["O", 0.5832, 0.0126, 0.8172], ["Ba", 0.6573, 0.9225, 0.9152], ["O", 0.6852, 0.3521, 0.5984], ["O", 0.7638, 0.9356, 0.6738], ["Al", 0.4971, 0.3281, 0.9527], ["O", 0.4991, 0.9912, 0.9663], ["Ba", 0.68, 0.9358, 0.6224], ["Al", 0.1292, 0.803, 0.7104], ["O", 0.5087, 0.4955, 0.9672], ["O", 0.3813, 0.5086, 0.8322], ["O", 0.7877, 0.5066, 0.8962], ["O", 0.8272, 0.7022, 0.7584], ["O", 0.737, 0.8788, 0.7851], ["O", 0.4666, 0.4926, 0.6013], ["Al", 0.02, 0.3225, 0.6216], ["O", 0.9825, 0.8378, 0.7013], ["O", 0.8619, 0.1874, 0.5988], ["O", 0.2055, 0.2073, 0.7407]]}, "definitions": "The barrier for holes is the channel's valence edge less the insulator's, and that for electrons is the insulator's conduction edge less the channel's. By our own rule, the glass's valence edge passes over one filled level for every 20 anions, which in oxides usually puts it 0.2 to 0.7 eV under the highest, and with nitrogen can put it further. Its conduction edge passes over up to as many empty levels that are spread over fewer than ten atoms.", "run_times": ["r²SCAN and HSE06 on the channel's crystal (8 atoms): 8 s on 16 vCPUs (Intel Xeon).", "melt, quench and vibrations of the glass with PET-MAD, 6 runs (108 atoms): 2,791 to 3,076 s each on 4 vCPUs (AMD EPYC).", "r²SCAN relaxation of the glass in the DFT code, 6 runs (108 atoms): 156 to 1,293 s each on 16 vCPUs (AMD EPYC, Intel Xeon).", "levels of the glass in the DFT code, once with HSE06 and twice with dielectric-dependent PBE0, 6 runs (108 atoms): 213 to 535 s each on 16 vCPUs (AMD EPYC, Intel Xeon).", "melt and quench of the insulator on the channel with PET-MAD, 10 runs (279 atoms): 1,095 to 4,038 s each on 16 vCPUs (AMD EPYC, Intel Xeon).", "r²SCAN relaxation of the stack in the DFT code, 10 runs (375 atoms): 244 to 581 s each on 16 vCPUs (AMD EPYC, Intel Xeon)."]}